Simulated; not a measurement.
{"formula": "K2ZnCl4", "space_group": "Pna2_1", "property": "surface energy and band edges", "of": {"face": "(0 0 1)", "terminations": ["Cl, with K2ZnCl2 at 1.79 Å beneath it as cut", "Cl, with K2ZnCl2 at 1.80 Å beneath it as cut"]}, "method": {"name": "r²SCAN+rVV10 on a slab", "program": "dft"}, "notes": ["The cut isn't flat, but goes round some atoms.", "The cut breaks 18.3 K–Cl (3.19 to 3.79 Å) bonds per nm², for the two new faces together.", "The slab's two sides differ, so its energy and stress are their means, and any pair of numbers is in the order of the terminations.", "The slab is bare and stoichiometric. A learned potential (PET-OMat) chose its cut.", "The remaining notes are on the crystal's structure and ground state.", "The gap of a halide in r²SCAN+rVV10 is typically 25 to 35% too narrow, by our tests."], "caution": "Some of these results are doubtful; see the notes after them.", "structure": {"cell": {"a": 8.83, "b": 12.405, "c": 7.012}, "sites": [["K", "4a", 0.0192, 0.1787, 0], ["K", "4a", 0.1156, 0.4304, 0.4989], ["Zn", "4a", 0.2162, 0.0746, 0.4978], ["Cl", "4a", 0.0362, 0.9205, 0.9932], ["Cl", "4a", 0.1766, 0.6534, 0.7417], ["Cl", "4a", 0.1861, 0.4051, 0.9982], ["Cl", "4a", 0.1785, 0.6542, 0.2541]], "relaxed_in": "r²SCAN+rVV10", "starting_structure": "a calculated one from the Materials Project", "slab": {"atoms": 84, "thickness_A": 21.0, "surface_cell": {"a": 8.83, "b": 12.4, "gamma": 90.0}}}, "values": {"mean_surface_energy_J_per_m2": null, "ionisation_energy_eV": null, "electron_affinity_eV": null}, "ground_state": {"method": "r²SCAN+rVV10", "program": "dft", "energy_above_hull_meV_per_atom": 8, "magnetic_order": "none"}, "notes_on_the_results": {"notes": ["As cut, the slab has an electric field inside, from a polar cut or from charge that passes between its sides, and it wasn't relaxed. Another termination of this face needn't have one. Such a field tilts a slab's levels, and makes its energy depend on its thickness. So its figures are unreliable, and none is given as a value.", "The remaining notes are on the crystal's structure and ground state.", "The crystal's structure is within 0.1 Å of space group Pnma.", "The crystal lies 8 meV per atom above another structure of this formula, in space group Pna2_1."], "on_the_method": {"known_error": "None applies, since it gives no value."}}, "run_times": {"this_property": ["The learned potential PET-OMat, first guess at the structure, which DFT may not use (28 atoms): 9 s on 4 vCPUs (AMD EPYC).", "The learned potential PET-OMat, screening and relaxations of candidate slabs, 5 runs: from 2.6 min (at most 128 atoms, 1 face) to 19 min (at most 128 atoms, 14 faces) on 16 vCPUs (AMD EPYC), summing to 37 min.", "r²SCAN+rVV10 relaxation in a fixed cell, 9 runs (6 k-points, cell with vacuum): from 19 s (28 atoms, 5 steps) to 2.9 min (84 atoms, 5 steps) on 16 vCPUs, summing to 11 min.", "r²SCAN+rVV10 single point, 13 runs: from 10 s (28 atoms, 24 k-points) to 50 s (84 atoms, 6 k-points, cell with vacuum) on 16 vCPUs, summing to 6.3 min.", "r²SCAN+rVV10 single point, 3 runs (28 atoms): from 33 s (4 k-points, cell with vacuum) to 35 s (18 k-points) on 4 vCPUs (Intel Xeon), summing to 1.7 min.", "r²SCAN+rVV10 single point with band energies, 4 runs (cell with vacuum): from 78 s (56 atoms, 9 k-points, bands at 20 k-points) to 3.1 min (84 atoms, 6 k-points, bands at 14 k-points) on 16 vCPUs, summing to 8.8 min.", "r²SCAN+rVV10 single point with band energies, 2 runs (28 atoms, bands at 1 k-point): 18 s (8 k-points) and 20 s (12 k-points) on 4 vCPUs (AMD EPYC).", "HSE06 single point (28 atoms, 8 k-points): 21 s on 32 vCPUs (AMD EPYC).", "HSE06 single point, 2 runs (cell with vacuum): 32 s (28 atoms, 4 k-points) and 76 s (56 atoms, 2 k-points) on 16 vCPUs (AMD EPYC).", "Together these used 18 vCPU-hours.", "These runs were for 6 cuts of its faces together."]}}